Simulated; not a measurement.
{"formula": "Co2NiRh", "space_group": "I-4m2", "property": "orbital make-up of the electronic states", "method": {"name": "r²SCAN, with Löwdin's projections of the states", "program": "our DFT code", "known_error": "In our tests on 61 crystals, our DFT code and VASP agreed within 0.05 eV on a centre and 1 point on a share nine times in ten, but another choice of orbitals often changes a share by 10 to 60% of itself, and typically moves a centre by 0.1 eV, or by 0.3 for an early metal's d and 0.7 for a metal's p."}, "notes": ["Our DFT code projects the states on free atoms' orbitals, made orthogonal by Löwdin's method, and our own script averages over energy, so counts and shares are approximate.", "A shell's centre is the mean energy of the middle 80% of its filled states, over all its element's atoms, and its marks are the means around their 10% and 90% points. Its count includes its share of the bonds, so a formally empty shell has one too.", "Energies are from the Fermi level, and states are counted down to −12 eV. A shell may have gaps between its marks, so its centre is a mean and needn't be a level. Weight in a distant band can pull a mark far out, and the centre too.", "Densities of states are of both spins, and are converged to about 5%, except beside narrow peaks and in dips. Those at the Fermi level are averaged over about 0.1 eV, so beside a steep edge they take in its tail.", "The rest of the states lies in shells that aren't named, such as most elements' outer s, or in no orbital, as between the atoms. Most metals' empty p shells aren't projected on, so their neighbours' counts and shares take in part of that weight.", "The remaining notes are on the crystal's structure and ground state.", "r²SCAN puts the magnetic metals Cr, Fe and Co too low in energy beside many of their compounds, so one that has been made can seem unstable, most of all where that element is among its competing phases.", "r²SCAN can give a metal moments that are too large, or that the real one lacks, and can choose the wrong order."], "caution": "The crystal's structure or ground state is in some doubt; see the notes after the results.", "structure": {"cell": {"a": 3.636, "c": 7.081}, "sites": [["Co", "2a", 0, 0, 0], ["Co", "2c", 0, 0.5, 0.25], ["Ni", "2b", 0, 0, 0.5], ["Rh", "2d", 0, 0.5, 0.75]], "relaxed_in": "r²SCAN", "starting_structure": "a calculated one from the Alexandria database"}, "values": {"filled_shells": {"Co 3d": {"electrons_per_atom": 7.7, "centre_eV": -2.95, "lower_mark_eV": -5.1, "upper_mark_eV": -0.9}, "Ni 3d": {"electrons_per_atom": 8.8, "centre_eV": -2.17, "lower_mark_eV": -4.3, "upper_mark_eV": -0.8}, "Rh 4d": {"electrons_per_atom": 8.4, "centre_eV": -3.28, "lower_mark_eV": -5.5, "upper_mark_eV": -0.9}}, "states_at_the_fermi_level_per_eV_per_atom": 0.71, "mean_states_per_eV_per_atom_in_ranges_from_the_fermi_level": {"−1.5 to 0 eV": 1.4, "−0.3 to 0 eV": 0.74, "0 to 0.3 eV": 0.82, "0 to 1.5 eV": 1.04}, "shares_at_the_fermi_level_percent": {"Co 3d": 50, "Rh 4d": 20, "Ni 3d": 17, "the rest": 13}, "states_at_the_fermi_level_per_eV_per_atom_of_its_element": {"Co 3d": 0.72, "Ni 3d": 0.48, "Rh 4d": 0.56}}, "ground_state": {"method": "r²SCAN", "program": "our DFT code", "energy_above_hull_meV_per_atom": 17, "magnetic_order": "ferromagnetic"}, "notes_on_the_results": {"notes": ["Within 1.5 eV of the Fermi level the density of states, per eV and atom and averaged over about 0.1 eV, is highest (2.01) at −1.15 eV. Within 1.5 eV of the Fermi level it is lowest (0.38) at the upper end of that range.", "The remaining notes are on the crystal's structure and ground state.", "The ground state leaves out spin–orbit coupling, which is strong on Rh, and can change or remove the moments, and with them the order and any gap."]}, "run_times": {"this_property": ["Our DFT code, r²SCAN single point with density of states (4 atoms, 11×11×11 k-mesh, 20×20×20 k-mesh for the density of states, spin-polarised): 36 s on 16 vCPUs (AMD EPYC)."]}}